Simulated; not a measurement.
{"series": "Added F atoms in amorphous In–Zn oxide (In:Zn = 1:5)", "what_changes": "the site", "about": "These values are gathered from the members' own records, and the series may have further members that aren't given here. A pair of members is compared in the methods that have both. The methods disagree on it if two put it in opposite orders, each by more than any stated margin, and it's otherwise too close to tell if one is within that margin. Signs are counted likewise. A percentage is null where the mean size is within the margin. Agreement between methods doesn't show that they're right.", "quantities": [{"quantity": "the formation energy at charge −1, in eV", "methods_and_checks": ["Plane-wave PAW DFT in our DFT code, in periodic amorphous cells of about 72 metal atoms that a learned potential quenched and r²SCAN relaxed. r²SCAN found the structures, and the hybrids are single points there. DD-PBE0 has 1/ε∞ of exact exchange, and HISS is a double range-separated hybrid. Each site is an O that was chosen at random, apart from its cell's others. \"HSE06, relaxed\" is no single point, but has each structure converged again in HSE06. At each charge DFT relaxed starting structures about the site. Where a first round of those gave a form of the wanted sort, with an even number of electrons, a learned potential proposed more. The lowest form of that sort was taken, which needn't be the lowest in the cell. Where hops were searched, it then settled, step by step, into any lower minimum that it reaches with its charge kept, either over less than 0.2 eV or, if that minimum is no hop away, by a way no higher than its lowest hop. The film wasn't annealed about it. Only the ion F⁻ was searched, between the film's atoms or in the place of an O that it pushes out. The first starts lay within about 3.5 Å of the chosen O, and were followed wherever they relaxed to. A formation energy has the Fermi level at the same method's conduction edge, counts F from ½F₂ at rest, and has Kumagai and Oba's correction for a charge's images. A site that has no such form, as one that traps nothing, has no value. At 30 sites of ten such defects in three compositions, r²SCAN's search was repeated with up to twice the starts and other random shakes. Of their 55 forms, 51 kept their energy within 0.05 eV. The other four differed by 0.3 to 0.5 eV (20 to 35% of r²SCAN's mean gap), two each way, so a search can miss a lower form. In cells four times as large, relaxed again in r²SCAN at the lower cutoff and with no new search, 55 formation energies moved by 0.13 eV, and 39 levels by 0.12 (root mean squares; both about 9% of that gap). Those of charged added O, of two holes and of two trapped electrons moved by up to 0.5. At the same structures, 16 r²SCAN levels differed in VASP by 0.04 eV, and 47 formation energies by 0.08 (root mean squares; 3 and 6% of that gap). No energy or level of this defect in an amorphous film was compared with a measurement, so those and their trends with composition are unchecked. In crystals, the enthalpies of making ZnF₂ and GaF₃ from their metals' oxides and F₂, with O₂ given off, were compared with measured ones, at 298 K and with r²SCAN's harmonic modes. HSE06's were 2.5% off (0.05 eV for each F; a root mean square), within our bar of 0.2 eV, r²SCAN's and DD-PBE0's 3%, and HISS's 6%. HSE06's gap of amorphous InGaZnO₄ is 21% under measured ones, and DD-PBE0's and HISS's are 8 to 9% over."], "members": [{"member": "cell 1, site 131", "note": "Its own metals are Zn3. A form of it settled lower while its hops were searched.", "r²SCAN": -3.03, "HSE06": -3.01, "DD-PBE0": -3.34, "HISS": -3.65, "HSE06, relaxed": -3.02}, {"member": "cell 1, site 141", "note": "Its own metals are InZn.", "r²SCAN": -3.28, "HSE06": -3.34, "DD-PBE0": -3.68, "HISS": -4.12, "HSE06, relaxed": -3.35}, {"member": "cell 2, site 143", "note": "Its own metals are InZn4.", "r²SCAN": -2.65, "HSE06": -2.59, "DD-PBE0": -2.92, "HISS": -3.12, "HSE06, relaxed": -2.6}, {"member": "cell 2, site 94", "note": "Its own metals are Zn3.", "r²SCAN": -2.56, "HSE06": -2.5, "DD-PBE0": -2.83, "HISS": -3.12, "HSE06, relaxed": -2.51}, {"member": "cell 3, site 128", "note": "Its own metals are Zn3.", "r²SCAN": -2.71, "HSE06": -2.73, "DD-PBE0": -3.07, "HISS": -3.52, "HSE06, relaxed": -2.75}, {"member": "cell 3, site 145", "note": "Its own metals are Zn3.", "r²SCAN": -3.28, "HSE06": -3.44, "DD-PBE0": -3.77, "HISS": -4.28, "HSE06, relaxed": -3.45}, {"member": "cell 4, site 113", "note": "Its own metals are Zn3. A form of it settled lower while its hops were searched.", "r²SCAN": -2.67, "HSE06": -2.64, "DD-PBE0": -2.98, "HISS": -3.39, "HSE06, relaxed": -2.67}, {"member": "cell 4, site 115", "note": "Its own metals are In2Zn.", "r²SCAN": -3.25, "HSE06": -3.25, "DD-PBE0": -3.59, "HISS": -4.07, "HSE06, relaxed": -3.27}, {"member": "cell 5, site 147", "note": "Its own metals are In2.", "r²SCAN": -3.31, "HSE06": -3.26, "DD-PBE0": -3.6, "HISS": -4.03, "HSE06, relaxed": -3.28}, {"member": "cell 5, site 98", "note": "Its own metals are In2.", "r²SCAN": -3.31, "HSE06": -3.26, "DD-PBE0": -3.6, "HISS": -4.03, "HSE06, relaxed": -3.28}, {"member": "cell 6, site 120", "note": "Its own metals are Zn3.", "r²SCAN": -3.29, "HSE06": -3.3, "DD-PBE0": -3.63, "HISS": -4.06, "HSE06, relaxed": -3.31}, {"member": "cell 6, site 72", "note": "Its own metals are Zn2.", "r²SCAN": -3.15, "HSE06": -3.12, "DD-PBE0": -3.45, "HISS": -3.88}], "agreement": {"margin": 0.05, "all methods": {"on_each_member's_sign": {"agree": 12, "disagree": 0}, "on_each_pair's_order": {"agree": 48, "disagree": 0, "too_close_to_tell": 18}}, "HSE06 against r²SCAN": {"on_each_member's_sign": {"agree": 12, "disagree": 0}, "on_each_pair's_order": {"agree": 49, "disagree": 0, "too_close_to_tell": 17}, "mean_difference": 0.00417, "mean_absolute_difference_as_percent_of_the_mean_size": 1.5, "mean_absolute_difference_in_changes_between_members_as_percent_of_their_mean_size": 19.7}, "DD-PBE0 against r²SCAN": {"on_each_member's_sign": {"agree": 12, "disagree": 0}, "on_each_pair's_order": {"agree": 49, "disagree": 0, "too_close_to_tell": 17}, "mean_difference": -0.331, "mean_absolute_difference_as_percent_of_the_mean_size": 10.9, "mean_absolute_difference_in_changes_between_members_as_percent_of_their_mean_size": 20.0}, "HISS against r²SCAN": {"on_each_member's_sign": {"agree": 12, "disagree": 0}, "on_each_pair's_order": {"agree": 48, "disagree": 0, "too_close_to_tell": 18}, "mean_difference": -0.732, "mean_absolute_difference_as_percent_of_the_mean_size": 24.1, "mean_absolute_difference_in_changes_between_members_as_percent_of_their_mean_size": 46.6}, "HSE06, relaxed against r²SCAN": {"on_each_member's_sign": {"agree": 11, "disagree": 0}, "on_each_pair's_order": {"agree": 38, "disagree": 0, "too_close_to_tell": 17}, "mean_difference": -0.0136, "mean_absolute_difference_as_percent_of_the_mean_size": 1.5, "mean_absolute_difference_in_changes_between_members_as_percent_of_their_mean_size": 19.9}}}, {"quantity": "the barrier of the lowest hop found at charge −1 (F moves to another place), in eV", "methods_and_checks": ["Plane-wave PAW DFT in our DFT code, in periodic amorphous cells of about 72 metal atoms that a learned potential quenched and r²SCAN relaxed. r²SCAN found the structures, and the hybrids are single points there. DD-PBE0 has 1/ε∞ of exact exchange, and HISS is a double range-separated hybrid. Each site is an O that was chosen at random, apart from its cell's others. \"HSE06, relaxed\" is no single point, but has each structure converged again in HSE06. At each charge DFT relaxed starting structures about the site. Where a first round of those gave a form of the wanted sort, with an even number of electrons, a learned potential proposed more. The lowest form of that sort was taken, which needn't be the lowest in the cell. Where hops were searched, it then settled, step by step, into any lower minimum that it reaches with its charge kept, either over less than 0.2 eV or, if that minimum is no hop away, by a way no higher than its lowest hop. The film wasn't annealed about it. Only the ion F⁻ was searched, between the film's atoms or in the place of an O that it pushes out. The first starts lay within about 3.5 Å of the chosen O, and were followed wherever they relaxed to. A hop moves the defect by over 1.5 Å, or changes which anions are bonded to each other. It keeps its charge all the way, and in r²SCAN has a barrier back of at least 0.15 eV. Ways on which the charge leaves for a band weren't aimed at, and don't count. A move of under 2.5 Å counts only if the ion both loses a metal and gains one. Changing places with an O was hardly searched. A hop may only cross the void that it's in, and leaving that can take several times as much, so the lowest doesn't show how mobile it is. A hop's barrier is r²SCAN's highest saddle over the start, with no zero-point energy or correction for images. Where it has several, those within 0.1 eV of that one were tested too, and some lower ones, as where its prefactor is large. Its rate adds the waiting time over any of them that lengthens the wait by a quarter or more in some method. An untested one may still be the slowest. A rate is along that one way, and counts no time in any minimum but the start. A hop's end may fall further. A single hop may be undone, so these aren't the activation energies of diffusion. A hop is a site's lowest of its sort in r²SCAN, even where the defect would sooner ionise. A site has no value where none of that sort was converged, and may have none where its search suggests a lower one, so those that have one needn't be typical. Nor has it one in a method in which the hop is shallow, with a filled level at its start or a counted saddle over the conduction edge or within 0.3 eV of it. Of a site's hops that end with the same sort of bonds among anions, only the lowest counts, and none does where a lower way was left unjoined. At 14 sites of seven such defects in two compositions, r²SCAN's search was repeated with about twice the starts and paths. Two, of F and Cl in an O's place, found lower starts and hadn't ended. Of the others' 14 lowest barriers, eight stayed within 0.05 eV, and six fell, by 3 to 23%, so a lower hop is often missed. Converged again in cells four times as large, in r²SCAN at the lower cutoff, 13 barriers moved by 0.06 eV (root mean square; 4% of their mean), and one of them by about 20%. Another, which moves 26 atoms, didn't converge there. At the same structures, 94 r²SCAN barriers, none of them O₂'s, differed in VASP by 0.05 eV (root mean square; 4% of their mean), and the oxide ion's by 9%. Against the RPA at the same structures, 131 barriers of F, Cl, N₂ and the oxide ion differed by 8% in r²SCAN, 4% in HSE06, 5% in DD-PBE0 and 14% in HISS (root mean squares, over their mean of 1.3 eV). These defects' prefactors weren't tested, and nor was the harmonic approximation. We know of no measured barrier or rate that is surely this defect's, so these values are unchecked."], "members": [{"member": "cell 1, site 131", "note": "Its own metals are Zn3.", "r²SCAN": 0.33, "HSE06": 0.33, "DD-PBE0": 0.33, "HISS": 0.36, "HSE06, relaxed": 0.34}, {"member": "cell 1, site 141", "note": "Its own metals are InZn.", "r²SCAN": 0.86, "HSE06": 0.93, "DD-PBE0": 0.94, "HISS": 1.15, "HSE06, relaxed": 0.92}, {"member": "cell 2, site 143", "note": "Its own metals are InZn4.", "r²SCAN": 1.06, "HSE06": 1.02, "DD-PBE0": 1.02, "HISS": 0.96, "HSE06, relaxed": 1.03}, {"member": "cell 2, site 94", "note": "Its own metals are Zn3.", "r²SCAN": 0.93, "HSE06": 0.97, "DD-PBE0": 0.97, "HISS": 1.02, "HSE06, relaxed": 0.97}, {"member": "cell 3, site 128", "note": "Its own metals are Zn3.", "r²SCAN": 0.7, "HSE06": 0.77, "DD-PBE0": 0.77, "HISS": 0.99, "HSE06, relaxed": 0.76}, {"member": "cell 3, site 145", "note": "Its own metals are Zn3.", "r²SCAN": 0.74, "HSE06": 0.88, "DD-PBE0": 0.88, "HISS": 1.04, "HSE06, relaxed": 0.88}, {"member": "cell 4, site 113", "note": "Its own metals are Zn3. It starts from a lower form than the first search's, into which it settled.", "r²SCAN": 0.48, "HSE06": 0.52, "DD-PBE0": 0.52, "HISS": 0.47, "HSE06, relaxed": 0.51}, {"member": "cell 4, site 115", "note": "Its own metals are In2Zn.", "r²SCAN": 0.99, "HSE06": 0.97, "DD-PBE0": 0.97, "HISS": 0.96, "HSE06, relaxed": 0.96}, {"member": "cell 5, site 147", "note": "Its own metals are In2.", "r²SCAN": 1.69, "HSE06": 1.75, "DD-PBE0": 1.75, "HISS": 1.85, "HSE06, relaxed": 1.75}, {"member": "cell 5, site 98", "note": "Its own metals are In2.", "r²SCAN": 1.69, "HSE06": 1.75, "DD-PBE0": 1.75, "HISS": 1.85, "HSE06, relaxed": 1.75}, {"member": "cell 6, site 120", "note": "Its own metals are Zn3.", "r²SCAN": 1.55, "HSE06": 1.61, "DD-PBE0": 1.61, "HISS": 1.75, "HSE06, relaxed": 1.61}, {"member": "cell 6, site 72", "note": "Its own metals are Zn2.", "r²SCAN": 1.04, "HSE06": 0.97, "DD-PBE0": 0.97, "HISS": 0.97}], "agreement": {"margin": 0.05, "all methods": {"on_each_member's_sign": {"agree": 12, "disagree": 0}, "on_each_pair's_order": {"agree": 45, "disagree": 9, "too_close_to_tell": 12}}, "HSE06 against r²SCAN": {"on_each_member's_sign": {"agree": 12, "disagree": 0}, "on_each_pair's_order": {"agree": 54, "disagree": 0, "too_close_to_tell": 12}, "mean_difference": 0.0342, "mean_absolute_difference_as_percent_of_the_mean_size": 5.6, "mean_absolute_difference_in_changes_between_members_as_percent_of_their_mean_size": 12.7}, "DD-PBE0 against r²SCAN": {"on_each_member's_sign": {"agree": 12, "disagree": 0}, "on_each_pair's_order": {"agree": 55, "disagree": 0, "too_close_to_tell": 11}, "mean_difference": 0.035, "mean_absolute_difference_as_percent_of_the_mean_size": 5.6, "mean_absolute_difference_in_changes_between_members_as_percent_of_their_mean_size": 12.9}, "HISS against r²SCAN": {"on_each_member's_sign": {"agree": 12, "disagree": 0}, "on_each_pair's_order": {"agree": 46, "disagree": 9, "too_close_to_tell": 11}, "mean_difference": 0.109, "mean_absolute_difference_as_percent_of_the_mean_size": 14.3, "mean_absolute_difference_in_changes_between_members_as_percent_of_their_mean_size": 33.5}, "HSE06, relaxed against r²SCAN": {"on_each_member's_sign": {"agree": 11, "disagree": 0}, "on_each_pair's_order": {"agree": 49, "disagree": 0, "too_close_to_tell": 6}, "mean_difference": 0.0418, "mean_absolute_difference_as_percent_of_the_mean_size": 5.3, "mean_absolute_difference_in_changes_between_members_as_percent_of_their_mean_size": 9.6}}}]}